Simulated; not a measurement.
{"formula": "CaIrZn4", "space_group": "Pmma", "property": "electric field gradients and quadrupole couplings", "method": {"name": "r²SCAN", "program": "dft", "known_error": "These runs use's own PAW data, which differ from the ground state's."}, "notes": ["The gradients are for atoms at rest. Vzz is the tensor's principal value of largest size. A coupling is the size of eQVzz/h, for the isotope's tabulated quadrupole moment Q (Stone, IAEA, INDC(NDS)-0833, 2021). A site's number counts its element's sites in the structure's order.", "Spin–orbit coupling is left out, which can move the gradients at and beside Ir. In our tests it moved some heavy elements' by next to nothing, and Bi's in Bi₂Se₃ by over half."], "caution": "Some of these results are doubtful; see the notes after them.", "structure": {"cell": {"a": 7.757, "b": 4.043, "c": 6.934}, "sites": [["Ca", "2e", 0.25, 0, 0.378], ["Ir", "2e", 0.25, 0, 0.7909], ["Zn", "2a", 0, 0, 0], ["Zn", "2f", 0.25, 0.5, 0.0304], ["Zn", "4j", 0.0667, 0.5, 0.6822]], "relaxed_in": "r²SCAN", "starting_structure": "a calculated one from the Alexandria database"}, "values": {"sites": {"Ca": {"Vzz_1e21_V_per_m2": 1.82, "asymmetry": 0.84, "isotope": "43Ca", "quadrupole_coupling_size_MHz": 1.8, "highest_NQR_line_MHz": 0.356}, "Ir": {"Vzz_1e21_V_per_m2": -13.6, "asymmetry": 0.19, "Vzz_axis": "along a", "isotope": "191Ir", "quadrupole_coupling_size_MHz": 268, "highest_NQR_line_MHz": 135}, "Zn1": {"Vzz_1e21_V_per_m2": -15.0, "asymmetry": 0.03, "isotope": "67Zn", "quadrupole_coupling_size_MHz": 44.3, "highest_NQR_line_MHz": 13.3}, "Zn2": {"Vzz_1e21_V_per_m2": 7.88, "asymmetry": 0.15, "isotope": "67Zn", "quadrupole_coupling_size_MHz": 23.2, "highest_NQR_line_MHz": 6.95}, "Zn3": {"Vzz_1e21_V_per_m2": 6.16, "asymmetry": 0.53, "isotope": "67Zn", "quadrupole_coupling_size_MHz": 18.2, "highest_NQR_line_MHz": 5.19}}}, "ground_state": {"method": "r²SCAN", "program": "dft", "energy_above_hull_meV_per_atom": 73, "magnetic_order": "none"}, "notes_on_the_results": {"notes": ["By Löwdin's projections in the DFT code, Ir's d orbitals hold 8.65 electrons, and dxy + dx²−y² − (dxz + dyz)/2 − dz² is +0.04, with z along the axis of Vzz. These counts move charge from anions to cations, so they compare only between sites with like neighbours, and to about 0.03 electron. A positive imbalance makes Vzz more positive, but uneven p orbitals, which aren't counted, often outweigh it.", "The gradient at Ir is less sure than the known error says.", "At Ca, Zn1, Zn2 and Zn3, a coarser mesh of k-points may change the gradient by up to a quarter, or by 0.04 × 10²¹ V/m² where it is small.", "Where the asymmetry is near 1, Vzz's sign and axis say little."]}, "run_times": {"this_property": ["r²SCAN single point with electric field gradients (12 atoms, 840 k-points): 81 s on 4 vCPUs (Intel Xeon).", "r²SCAN single point with electric field gradients on a coarser k-mesh as a check (12 atoms, 420 k-points): 56 s on 4 vCPUs (Intel Xeon).", "r²SCAN single point (12 atoms, 420 k-points): 15 s on 16 vCPUs (AMD EPYC).", "Together these used 13 vCPU-minutes."]}}